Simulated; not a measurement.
{"formula": "BaZn2AlSi", "space_group": "I4mm", "property": "electric field gradients and quadrupole couplings", "method": {"name": "r²SCAN", "program": "dft", "known_error": "In our tests on 74 crystals, 83 quadrupole couplings of various elements lay typically 10% from the measured ones, and within 25% four times in five, though small ones can be far off."}, "notes": ["The gradients are for atoms at rest. Vzz is the tensor's principal value of largest size. A coupling is the size of eQVzz/h, for the isotope's tabulated quadrupole moment Q (Stone, IAEA, INDC(NDS)-0833, 2021)."], "caution": "Some of these results are doubtful; see the notes after them.", "structure": {"cell": {"a": 4.46, "c": 10.784}, "sites": [["Ba", "2a", 0, 0, 0], ["Zn", "4b", 0, 0.5, 0.2474], ["Al", "2a", 0, 0, 0.3794], ["Si", "2a", 0, 0, 0.62]], "relaxed_in": "r²SCAN", "starting_structure": "a calculated one from the Open Quantum Materials Database"}, "values": {"sites": {"Ba": {"Vzz_1e21_V_per_m2": 4.06, "asymmetry": 0.0, "isotope": "137Ba", "quadrupole_coupling_size_MHz": 23.2, "highest_NQR_line_MHz": 11.6}, "Zn": {"Vzz_1e21_V_per_m2": -3.71, "asymmetry": 0.31, "isotope": "67Zn", "quadrupole_coupling_size_MHz": 11.0, "highest_NQR_line_MHz": 3.22}, "Al": {"Vzz_1e21_V_per_m2": -0.27, "asymmetry": 0.0, "Vzz_axis": "along c (towards a neighbouring Si)", "isotope": "27Al", "quadrupole_coupling_size_MHz": 0.954, "highest_NQR_line_MHz": 0.286}, "Si": {"Vzz_1e21_V_per_m2": 0.59, "asymmetry": 0.0}}}, "ground_state": {"method": "r²SCAN", "program": "dft", "energy_above_hull_meV_per_atom": 43, "magnetic_order": "none"}, "notes_on_the_results": {"notes": ["By Löwdin's projections, Al's p orbital along the axis of Vzz holds 0.84 electrons, and the two across it 0.91 each on average. These counts move charge from anions to cations, so they compare only between sites with like neighbours, and to about 0.03 electron. In our tests an imbalance of under 0.2 electron followed the gradient poorly.", "At Ba, Zn and Si, a coarser mesh of k-points may change the gradient by up to a quarter, or by 0.04 × 10²¹ V/m² where it is small."]}, "run_times": {"this_property": ["r²SCAN single point with electric field gradients, 2 runs (5 atoms): 18 s (1,600 k-points) and 37 s (3,888 k-points) on 4 vCPUs (AMD EPYC).", "r²SCAN single point (5 atoms, 864 k-points): 13 s on 4 vCPUs (AMD EPYC).", "Together these used 4.5 vCPU-minutes."]}}